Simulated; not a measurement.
{"formula": "MgAg4Ga3", "space_group": "C2/m", "property": "optical response and colour of a metal", "method": {"name": "r²SCAN", "program": "dft", "known_error": "In our tests on 21 metals, its reflectance near 633 nm missed the measured one by 4 percentage points in the median, but by 19 to 28 in copper, TiN and AuAl₂, and in an earlier test by 38 in VN."}, "notes": ["The spectrum is that of independent particles, without local fields or spin–orbit coupling. The free electrons' damping isn't calculated, but taken as 0.1 eV. The transitions between bands are smeared by 0.1 eV, and their lifetimes, which would smooth peaks and dips, are left out.", "A reflectance is a flat surface's at normal incidence, and the colour is that of its mirror reflection in daylight. They and ε are means over polarisations. The film is free-standing and has that mean ε, and the sunlight is AM1.5G. The sphere is far smaller than the wavelength, and a value for a range is a mean over photon energy.", "r²SCAN puts the filled d bands of Ag too high, so any transitions from them begin too low, in a true metal by some tenths of an eV.", "The lowest plasmon is taken as the first energy at which ε₁ rises through zero with an ε₂ under 2, or under 5 if that zero is sharp. The strongest peak of energy loss can lie far higher. Over 8 eV ε₁ often grazes zero, so the plasmon can be many eV wide, and another zero could have counted. Its energy hasn't been tested against measurement."], "structure": {"cell": {"a": 16.711, "b": 4.112, "c": 4.125, "beta": 103.91}, "sites": [["Mg", "2a", 0, 0, 0], ["Ag", "4i", 0.1264, 0, 0.6238], ["Ag", "4i", 0.3735, 0, 0.8758], ["Ga", "2d", 0, 0.5, 0.5], ["Ga", "4i", 0.2495, 0, 0.2497]], "relaxed_in": "r²SCAN", "starting_structure": "a calculated one from the Alexandria database"}, "values": {"unscreened_plasma_energy_of_free_electrons_eV": 7.83, "least_unscreened_plasma_energy_over_polarisations_eV": 7.65, "polarisation_of_plasmon_and_onset": "none, as they are those of the mean ε", "lowest_plasmon_eV": 10.86, "interband_onset_eV": null, "reflectance_percent": {"450 nm": 74, "550 nm": 77, "633 nm": 82, "650 nm": 82}, "permittivity_at_633_nm": {"ε1": -23, "ε2": 13}, "interband_ε2": {"0.5 eV": 105, "0.75 eV": 55, "1 eV": 37, "1.25 eV": 31, "1.5 eV": 17, "2 eV": 12, "3 eV": 7.6, "5 eV": 3.6}, "plasmonic_quality_−ε1/ε2_at_633_nm": 1.7, "colour_CIELAB": {"L*": 91, "a*": 2, "b*": 3, "C*": 4}, "sunlight_absorbed_by_an_opaque_piece_percent": 17, "daylight_through_a_10_nm_film_percent": 26, "width_of_hyperbolic_range_eV": 0.0, "absorption_of_a_small_sphere_in_water_um2_per_um3": {"400 to 700 nm": 13, "700 to 1350 nm": 1.7}, "mean_interband_ε2_from_800_to_2500_nm": 44}, "ground_state": {"method": "r²SCAN", "program": "dft", "energy_above_hull_meV_per_atom": 61, "magnetic_order": "none"}, "notes_on_the_results": {"notes": ["The free electrons' plasma energy is 7.83 eV (7.9 along b, 7.9 along c and 7.6 perpendicular to the bc plane). With the transitions between bands, the lowest plasmon lies at 10.86 eV, where the mean ε₁ rises through zero and ε₂, with the free electrons' part, is 1.3.", "The mean ε₂ of the transitions between bands is already over 1 at 0.3 eV, the lowest energy that is looked at, so no onset is given. A clear window, in which it stays under 1 just above the plasmon, is looked for only where the plasmon lies under 5 eV.", "The absorption of a small sphere of it in water has no strong, clear peak between 0.5 and 5 eV, but rises to 142 μm² per μm³ by 5 eV. The sphere's plasmon needs ε₁ near −3.5 and a small ε₂.", "The remaining notes are on the crystal's structure and ground state.", "The crystal's structure is within 0.1 Å of space group I4/mmm."]}, "run_times": {"this_property": ["r²SCAN single point with independent-particle optics (8 atoms, 512 k-points, 107 bands, k·p interpolation between the k-points): 2.3 min on 4 vCPUs (Intel Xeon)."]}}